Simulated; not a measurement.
{"formula": "KNbTeO6", "space_group": "Ima2", "property": "spin–orbit splittings at the band edges", "method": {"name": "r²SCAN with spin–orbit coupling", "program": "dft", "known_error": "In our tests on 11 semiconductors with no atom heavier than tellurium, r²SCAN's split-off energies were typically 5% under the measured ones (in Carrier and Wei, arXiv:cond-mat/0403409), while its gaps are usually too narrow, and its spin splittings have had only one test against measurement (Sakano et al., arXiv:1205.3005)."}, "notes": ["The bands, and so the gap, were made self-consistent with spin–orbit coupling, with no atom moved.", "Coordinates of k are in the reciprocal axes of the conventional cell.", "The remaining notes are on the crystal's structure and ground state.", "In a wide-gap oxide of Ti, V, Nb, Ta, Mo or W, the gap in r²SCAN is typically 0 to 15% below the measured edge of absorption, by our tests."], "structure": {"cell": {"a": 7.216, "b": 10.184, "c": 7.45}, "sites": [["K", "4b", 0.25, 0.1333, 0], ["Nb", "4b", 0.25, 0.7398, 0.1963], ["Te", "4a", 0, 0, 0.4216], ["O", "4b", 0.25, 0.0728, 0.4171], ["O", "4b", 0.25, 0.6805, 0.4263], ["O", "8c", 0.0544, 0.6231, 0.105], ["O", "8c", 0.0559, 0.6233, 0.7381]], "relaxed_in": "r²SCAN", "starting_structure": "a guess, made by putting other elements into another crystal's structure, and relaxing or resizing it with learned potentials"}, "values": {"r²SCAN_gap_without_the_coupling_eV": 3.14, "r²SCAN_gap_with_the_coupling_eV": 3.14, "valence_top_at": "near k = (0, 0, 0.67)", "conduction_bottom_at": "Γ", "valence_spin_splitting_meV": 0, "conduction_spin_splitting_meV": 0, "conduction_spin_splitting_coefficient_α_eV_Å": 0.06}, "ground_state": {"method": "r²SCAN", "program": "dft", "energy_above_hull_meV_per_atom": 0, "magnetic_order": "none"}, "notes_on_the_results": {"notes": ["Without the coupling, neither edge is a threefold level that lies clear of the other bands, so no split-off energy is given.", "Spins at the valence edge: the band's two branches lie within 1 meV of each other. The edge is a valley away from the k-points at which time reversal makes them meet, so it has no linear coefficient.", "Spins at the conduction edge: the band's two branches lie within 1 meV of each other. Near Γ they part by 2αk, with a linear coefficient α of 0.06 eV Å along [1 0 0] and next to nothing across it. The spins keep mostly to one axis, along [0 1 0]. Their component along it makes up 100% of their squared length, with each direction of k weighted by its splitting squared. Rashba's pattern makes up 50% of the spins' squared length, with the same weights."]}, "run_times": {"this_property": ["r²SCAN+SOC single point with band energies (18 atoms, 45 k-points, with a search for the band edges over many further k-points): 55 s on 16 vCPUs (Intel Xeon)."]}}